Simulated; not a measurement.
{"step": "Co(tmeda)* → Co(CH3N(CH3)CH2CHN(CH3)CH3)* + H*", "abbreviations": {"tmeda": "tetramethylethylenediamine, C6H16N2"}, "face": "CoSi₂(111)", "about": "Part of a network of reactions for the thermal atomic layer deposition of CoSi2 on itself. The slab was cut from the crystal at rev-vdW-DF2's lattice (a = 5.349 Å), and is 10.7 Å thick, with its lowest 50% of atoms held and Si outermost. In rev-vdW-DF2 it had the lowest surface energy of 18 endings of 9 low-index faces that aren't polar, each in its smallest cell, at chemical potentials midway between those of the film's equilibria with its two neighbouring solids. In rev-vdW-DF2's tests of this slab with Cl, CO and an adatom, a finer k-mesh than the energies' moved an energy of adsorption by up to 0.02 eV (1.6%), a wider cell (where the site was the same) by 0.01 eV (1.2%), and more held layers by 0.09 eV (7.5%), where the percentages are of those energies' mean size.", "method": "Plane-wave PAW DFT in our DFT code. rev-vdW-DF2 made the structures and vibrations, from starts that learned potentials proposed, and r²SCAN+rVV10, optB88-vdW and RPBE are single points on those structures. optB88-vdW is close kin to rev-vdW-DF2, so their agreement shows little, and RPBE has no dispersion, so it binds large fragments too weakly. A star marks what is adsorbed. Each fragment is alone in its cell on a clean face, where a film that grows is crowded and rough. Energies are electronic, with no zero-point energy unless they say so. The slab is Co36Si72, with its lowest 54 atoms held, in a cell of 1.12 nm² by 27.5 Å, with a dipole correction. Its k-mesh is 2×2 shifted for structures and 3×3 shifted for energies, which are extrapolated from a Gaussian smearing of 0.2 eV. Each energy had a search for lower electronic states. rev-vdW-DF2's also tested for a magnet, and the other methods have spin only where it found one. Wavenumbers are with the slab held still, so by the reduced mass the stretch of a bond to one of its atoms is too low, by up to about half where that atom is much the lighter. Reactants and products are each at their lowest found, and apart, from runs that aren't among those timed here. Atoms count as bonded within 1.22 times the sum of their covalent radii plus 0.1 Å, and hollows of different stacking aren't told apart.", "search": "The learned potential PET-MAD began 18 scans and 40 guesses with the bonds half made, and refined the lowest, which it also tried at 24 other places. Another learned potential climbed from 32 copies of the lowest tops. DFT tried 2 of the lowest paths, and a lower one may exist. Moves between sites and conformers are taken to be faster than the step. One calculator jumped between all these structures, which is the likely cause of any warning on its trajectory's energy.", "known_errors": ["Against 15 barriers of small molecules on Ru, Rh, Ir and NiAl, derived from measurements (three are those of functionals that match molecular beams, one of them RPBE), the mean absolute error was 0.41 eV (46% of the mean size) in rev-vdW-DF2, 0.50 (55%) in r²SCAN+rVV10, 0.35 (39%) in optB88-vdW and 0.16 (18%) in RPBE. On average rev-vdW-DF2 put the 7 from the gas 0.56 eV (77%) too low, the 5 splittings on the surface 0.29 eV (31%) too low and the 3 recombinations 0.28 eV (22%) too high. In rev-vdW-DF2, 29 differences between them of over 0.2 eV (0.87 on average) were 58% off, and 86% had the right sign. So rev-vdW-DF2 missed our pass mark (0.2 eV and 25%, with differences under 50% off and 85% right in sign). RPBE met it. Trends between faces are barely tested. No measured case had a halogen, a precursor or a large ligand, or was on Mo or a silicide.", "In all 26 whole reactions that were checked against tabulated enthalpies (of metal halides, carbonyls and RuO₄), all four methods put the way from the gaseous precursor to the film too far uphill, by a mean 1.6 to 1.9 eV a molecule (47% to 57% of the mean size). Their spread doesn't show this error, and how it's shared among the steps is unknown.", "A random 162 steps were searched again on PET-MAD alone, about three times as hard and from another seed. In rev-vdW-DF2 its top was over 0.1 eV lower (about 14% of a typical barrier) in 24, and that much higher in 11. Only 10 of the lower ones were converged saddles that lead to the products, and those were at most 0.5 eV lower.", "As a test of the program alone, VASP made r²SCAN+rVV10 single points on the same structures for 1099 steps of smaller fragments without spin. Its barriers differed from our DFT code's by a mean 0.004 eV (0.6% of their mean size), and by at most 0.03."], "outcome": "The top is a saddle that was converged on DFT's forces, with a negative curvature along its mode. DFT relaxations from its two sides gave the structures before and after it. Those could stop at 0.05 eV/Å, so either may be a shelf and no true minimum.", "top_above_the_reactants_eV": {"rev-vdW-DF2": 0.88, "r²SCAN+rVV10": 0.86, "optB88-vdW": 1.01, "RPBE": 0.95, "range": "0.15 eV, 16% of their mean size (0.15 eV without RPBE)"}, "reaction_energy_eV": {"rev-vdW-DF2": -0.1, "r²SCAN+rVV10": -0.18, "optB88-vdW": 0.0, "RPBE": -0.02, "range": "0.18 eV, of values near zero (0.18 eV without RPBE)", "signs": "too near zero to tell"}, "rates": {"about": "By transition-state theory, at kT/h over the highest in free energy of the top and the two sides, with no tunnelling, diffusion or count of equivalent paths. Where two fragments meet, a constant is per site, and is to be multiplied by both coverages. The adsorbate's atoms vibrate harmonically on a rigid slab, with imaginary modes and those under 50 cm⁻¹ raised to that, which understates the entropy of what is loosely bound.", "°C": [200, 300, 400], "forward": {"rev-vdW-DF2_zero_point_change_to_the_top_eV": -0.16, "rev-vdW-DF2_prefactor_over_the_top_at_300_°C_per_s": "1.3e+13", "log10_rate_constant_per_s": {"rev-vdW-DF2": [5.3, 6.7, 7.7], "r²SCAN+rVV10": [5.5, 6.9, 7.9], "optB88-vdW": [4.0, 5.6, 6.8], "RPBE": [4.6, 6.2, 7.3], "range": [1.5, 1.3, 1.1], "range_without_RPBE": [1.5, 1.3, 1.1]}}, "backward": {"rev-vdW-DF2_zero_point_change_to_the_top_eV": -0.03, "rev-vdW-DF2_prefactor_over_the_top_at_300_°C_per_s": "2.2e+13", "log10_rate_constant_per_s": {"rev-vdW-DF2": [3.1, 4.9, 6.2], "r²SCAN+rVV10": [2.5, 4.4, 5.8], "optB88-vdW": [2.8, 4.7, 6.0], "RPBE": [3.2, 5.0, 6.3], "range": [0.7, 0.6, 0.5], "range_without_RPBE": [0.6, 0.5, 0.4]}}}, "in_rev-vdW-DF2": {"apart": {"Co(tmeda)*": "Co to 3 Co and 4 Si; N to 1 Si", "Co(CH3N(CH3)CH2CHN(CH3)CH3)*": "Co to 3 Co and 4 Si; N to 1 Si", "H*": "H to 1 Co and 1 Si"}, "along_the_path": {"before": {"eV_against_the_top_on_the_structures_mesh": -0.76, "parting_C14–H16_Å": 1.1, "bonded": "Co to 3 Co and 4 Si; N to 1 Si"}, "top": {"eV_against_the_top_on_the_structures_mesh": 0.0, "parting_C14–H16_Å": 1.43, "bonded": "Co to 3 Co and 4 Si"}, "after": {"eV_against_the_top_on_the_structures_mesh": -0.59, "parting_C14–H16_Å": 2.38, "bonded": "Co to 3 Co and 4 Si; N to 1 Si; H to 1 Co and 1 Si"}}, "at_the_top": {"bonds_to_the_slab_Å": {"Co1–Si(s)": [2.28, 2.41, 2.42, 2.5], "Co1–Co(s)": [2.57, 2.58, 2.76]}, "own_bonds_Å": {"C2–N6": 1.47, "N6–C7": 1.47, "N6–C11": 1.46, "Co1–C14": 2.01, "C11–C14": 1.51, "Co1–H16": 1.54, "Co1–N17": 2.01, "C14–N17": 1.44, "N17–C18": 1.48, "N17–C22": 1.48}, "bader_charge_e": 0.21, "bader_charges_e": {"Co1": 0.05, "C2": 0.3, "N6": -0.97, "C7": 0.3, "C11": 0.34, "C14": 0.22, "N17": -0.96, "C18": 0.3, "C22": 0.3}, "work_function_eV": {"clean": 5.15, "with_it": 3.06}, "d_band_centre_of_the_bonded_atoms_when_clean_eV": -1.26, "largest_move_of_a_slab_atom_Å": 0.21, "wavenumbers_cm-1": "765i 50 70 89 96 124 142 172 173 188 200 224 244 260 272 293 309 325 357 394 424 448 485 499 546 641 800 844 935 990 1012 1020 1024 1069 1075 1095 1126 1128 1147 1163 1203 1245 1251 1269 1318 1372 1384 1390 1404 1412 1418 1419 1423 1430 1436 1443 1444 1446 1453 1915 2813 2874 2879 2903 2909 2937 2979 2981 3001 3009 3014 3017 3025 3039 3057", "structure_Å": "Co1 0.00 0.00 0.88; C2 -1.02 -4.03 2.93; H3 -1.06 -4.21 4.02; H4 -2.02 -3.78 2.56; H5 -0.68 -4.94 2.43; N6 -0.09 -2.94 2.62; C7 1.28 -3.30 2.99; H8 1.99 -2.52 2.69; H9 1.56 -4.22 2.46; H10 1.36 -3.48 4.09; C11 -0.55 -1.70 3.25; H12 -0.51 -1.80 4.36; H13 -1.59 -1.56 2.95; C14 0.29 -0.52 2.81; H15 1.25 -0.44 3.35; H16 1.01 -0.89 1.62; N17 -0.34 0.78 2.71; C18 0.51 1.91 3.14; H19 1.54 1.74 2.83; H20 0.46 2.02 4.24; H21 0.15 2.82 2.66; C22 -1.72 0.96 3.21; H23 -2.06 1.95 2.87; H24 -2.40 0.22 2.78; H25 -1.73 0.92 4.31; Si(s) -0.12 -0.14 -1.52; Co(s) -1.96 -1.24 -0.61; Co(s) -0.10 2.03 -0.71; Co(s) 1.71 -1.22 -0.61; Si(s) -2.02 0.96 -0.03; Si(s) -0.17 -2.40 0.18; Si(s) 1.84 1.04 0.02"}}, "run_times": ["a search for a fragment's poses with the learned potential PET-MAD (133 atoms): 1,044 s on 16 vCPUs (AMD EPYC).", "a search for a step's saddles with the learned potential PET-MAD (133 atoms): 2,423 s on 16 vCPUs (Intel Xeon).", "rev-vdW-DF2 search for a saddle and its ends in our DFT code, with the learned potential PET-MAD choosing the steps (133 atoms): 1,079 s on 16 vCPUs (AMD EPYC).", "rev-vdW-DF2 relaxation of a slab in our DFT code (108 atoms): 32 s on 16 vCPUs (AMD EPYC).", "rev-vdW-DF2 single point on a slab in our DFT code, with a search for lower electronic states, 3 runs (108 to 133 atoms): 19 to 289 s each on 16 vCPUs (AMD EPYC).", "r²SCAN+rVV10 single point on a slab in our DFT code, with a search for lower electronic states, 2 runs (108 to 133 atoms): 115 to 197 s each on 16 vCPUs (AMD EPYC).", "optB88-vdW single point on a slab in our DFT code, with a search for lower electronic states, 2 runs (108 to 133 atoms): 45 to 88 s each on 16 vCPUs (AMD EPYC, Intel Xeon).", "RPBE single point on a slab in our DFT code, with a search for lower electronic states, 2 runs (108 to 133 atoms): 34 to 75 s each on 16 vCPUs (AMD EPYC, Intel Xeon).", "searches for saddles and their ends with a learned potential, and not DFT (133 atoms): 14 s on one shared H100.", "rev-vdW-DF2 force constants of an adsorbate by finite differences in our DFT code, 5 runs (133 atoms): 525 to 875 s each on 16 vCPUs (AMD EPYC, Intel Xeon)."]}